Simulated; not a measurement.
{"formula": "Hf4NiGa", "space_group": "I422", "property": "optical response and colour of a metal", "method": {"name": "r²SCAN", "program": "dft", "known_error": "In our tests on 21 metals, its reflectance near 633 nm missed the measured one by 4 percentage points in the median, but by 19 to 28 in copper, TiN and AuAl₂, and in an earlier test by 38 in VN."}, "notes": ["The spectrum is that of independent particles, without local fields or spin–orbit coupling. The free electrons' damping isn't calculated, but taken as 0.1 eV. The transitions between bands are smeared by 0.1 eV, and their lifetimes, which would smooth peaks and dips, are left out.", "A reflectance is a flat surface's at normal incidence, and the colour is that of its mirror reflection in daylight. They and ε are means over polarisations. The film is free-standing and has that mean ε, and the sunlight is AM1.5G. The sphere is far smaller than the wavelength, and a value for a range is a mean over photon energy. The dip is the lowest clear local minimum from 390 to 750 nm, and its place is only rough.", "The lowest plasmon is taken as the first energy at which ε₁ rises through zero with an ε₂ under 2, or under 5 if that zero is sharp. The strongest peak of energy loss can lie far higher. Over 8 eV ε₁ often grazes zero, so the plasmon can be many eV wide, and another zero could have counted. Its energy hasn't been tested against measurement."], "caution": "The crystal's structure or ground state is in some doubt; see the notes after the results.", "values": {"unscreened_plasma_energy_of_free_electrons_eV": 3.16, "least_unscreened_plasma_energy_over_polarisations_eV": 2.35, "polarisation_of_plasmon_and_onset": "along c", "lowest_plasmon_eV": 17.24, "interband_onset_eV": null, "reflectance_percent": {"450 nm": 48, "550 nm": 51, "633 nm": 59, "650 nm": 62}, "permittivity_at_633_nm": {"ε1": -7.2, "ε2": 14}, "dip_in_reflectance": {"wavelength_nm": 480, "reflectance_percent": 48}, "interband_ε2": {"0.5 eV": 110, "0.75 eV": 73, "1 eV": 52, "1.25 eV": 35, "1.5 eV": 24, "2 eV": 13, "3 eV": 14, "5 eV": 6.5}, "plasmonic_quality_−ε1/ε2_at_633_nm": 0.53, "colour_CIELAB": {"L*": 77, "a*": 4, "b*": 4, "C*": 6}, "sunlight_absorbed_by_an_opaque_piece_percent": 37, "daylight_through_a_10_nm_film_percent": 32, "width_of_hyperbolic_range_eV": 0.0, "absorption_of_a_small_sphere_in_water_um2_per_um3": {"400 to 700 nm": 18, "700 to 1350 nm": 4.5}, "mean_interband_ε2_from_800_to_2500_nm": 55}, "structure": {"cell": {"a": 6.582, "c": 5.169}, "sites": [["Hf", "8j", 0.1579, 0.6579, 0.25], ["Ni", "2a", 0, 0, 0], ["Ga", "2b", 0, 0, 0.5]], "relaxed_in": "r²SCAN", "starting_structure": "a calculated one from the Open Quantum Materials Database"}, "ground_state": {"method": "r²SCAN", "program": "dft", "energy_above_hull_meV_per_atom": 54, "magnetic_order": "none"}, "notes_on_the_results": {"notes": ["The free electrons' plasma energy is 3.16 eV (2.4 across c and 4.3 along c). The plasmon is given for light polarised along c, where the crystal conducts best. That polarisation's ε₁ first rises through zero at 4.92 eV, but with an ε₂ of 5.9 that is too damped to count as a plasmon. The lowest zero that is sharp, or has little loss, is the plasmon at 17.24 eV.", "Up to 8 eV, the mean ε₂ of the transitions between bands has a local peak of 7.3 at 6.3 eV. For light polarised along c, the ε₂ of the transitions between bands is already over 1 at 0.3 eV, the lowest energy that is looked at, so no onset is given. A clear window, in which it stays under 1 just above the plasmon, is looked for only where the plasmon lies under 5 eV.", "At 633 nm, by axis, ε is −4.2 + 13i across c and −13 + 15i along c. Depending on the polarisation, it reflects 54% across c and 70% along c, a contrast of 16 points.", "The absorption of a small sphere of it in water has no strong, clear peak between 0.5 and 5 eV, but rises to 54 μm² per μm³ by 5 eV. The sphere's plasmon needs ε₁ near −3.5 and a small ε₂.", "From 6.13 eV to 7.51 eV, ε₁ is negative for one polarisation and positive for another, and that is the widest of several such stretches. But to count as hyperbolic it has to be larger in size than ε₂ in both, and no such range is 0.05 eV wide. Within that stretch it comes nearest at 7.04 eV, where ε is 2.4 + 6.7i across c and −1.8 + 4.7i along c.", "The remaining notes are on the crystal's structure and ground state.", "Another structure of this formula, one from Alexandria in space group P4/mcc, lies 28 meV per atom below the crystal."]}, "run_times": {"this_property": ["r²SCAN single point with independent-particle optics (6 atoms, 9×9×9 k-mesh, 128 bands, k·p interpolation between the k-points): 4.5 min on 4 vCPUs (Intel Xeon)."]}}